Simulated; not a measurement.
{"formula": "Sr4Ag2N", "space_group": "I4/mmm", "property": "Bader charges", "method": {"name": "r²SCAN, with Bader's analysis of the density", "program": "our DFT code", "known_error": "In our tests on over 100 crystals, our DFT code's and VASP's mean charges of an element differed by 0.01 e in the median, and by about 0.3 e at most, in perchlorates, where our DFT code's match a calculation with all the electrons."}, "notes": ["A Bader charge is not an oxidation state: in a salt it's usually smaller, and in an alloy it also counts how the atoms share the space.", "Our own script averages the atoms' charges, and gives any maximum of the density on a bond between two like atoms of a non-metal or metalloid to those atoms.", "Electrons between the atoms, as in an electride, count as an atom's unless the density has a maximum there."], "structure": {"cell": {"a": 5.163, "c": 16.152}, "sites": [["Sr", "4c", 0, 0.5, 0], ["Sr", "4e", 0, 0, 0.1633], ["Ag", "4e", 0, 0, 0.3635], ["N", "2a", 0, 0, 0]], "relaxed_in": "r²SCAN", "starting_structure": "a calculated one from the Alexandria database"}, "values": {"mean_charges_e": {"Sr": 1.31, "Ag": -1.61, "N": -2.01}, "mean_basin_volumes_Å3": {"Sr": 22.6, "Ag": 51.9, "N": 21.0}}, "ground_state": {"method": "r²SCAN", "program": "our DFT code", "energy_above_hull_meV_per_atom": 80, "magnetic_order": "none"}, "run_times": {"this_property": ["Our DFT code, r²SCAN single point with Bader charges (7 atoms, 392 k-points): 14 s on 4 vCPUs (AMD EPYC)."]}}